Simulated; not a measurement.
{"formula": "BaLaAuSeS2", "space_group": "Cmcm", "property": "point defect", "of": {"defect": "N on S's site"}, "method": {"name": "HSE06 supercell at one k-point, with the atoms held where r²SCAN+rVV10 left them after a search in PBEsol, and corrected for its size", "program": "VASP 6.6.1, with our DFT code for the band gap and the permittivities, and pydefect 0.10.1 for the correction"}, "notes": ["Charges from +1 to −1 were calculated, in a supercell of 60 atoms whose images lie 10.9 Å apart. There, at one mean-value k-point, away from Γ, VASP relaxed twelve defect structures with PBEsol, and then, with r²SCAN+rVV10, the best at each charge that the defect held. A relaxation stops, often at its first step in the second functional, once it is predicted to gain under 4 meV more in the first or 8 meV in the second, and that gain is counted. One that runs out of steps may have up to 50 meV left. The size correction (after Kumagai and Oba) uses a static permittivity of 12.2 to 19.1 by axis.", "Only the nearest neighbours are listed, so longer bonds may be left out.", "The remaining notes are on the crystal's structure and ground state.", "The gap in r²SCAN+rVV10 is typically 20 to 30% too narrow, by our tests."], "caution": "Some of these results are doubtful; see the notes after them.", "structure": {"cell": {"a": 4.231, "b": 13.939, "c": 10.941}, "sites": [["Ba", "4c", 0, 0.2414, 0.25], ["La", "4a", 0, 0, 0], ["Au", "4c", 0, 0.5334, 0.25], ["Se", "4c", 0, 0.9139, 0.25], ["S", "8f", 0, 0.3636, 0.5637]], "relaxed_in": "r²SCAN+rVV10", "starting_structure": "a calculated one from the Open Quantum Materials Database"}, "values": {"host_band_gap_eV": 2.43, "stable_charges": [1, -1], "transition_levels": [{"charges": "+1/-1", "above_valence_band_eV": 0.85, "below_conduction_band_eV": 1.58}]}, "ground_state": {"method": "r²SCAN+rVV10", "program": "our DFT code", "energy_above_hull_meV_per_atom": 44, "magnetic_order": "none"}, "notes_on_the_results": {"notes": ["VASP then ran HSE06 on four of the defect's structures and on the perfect cell, with the atoms held. Those are the states that were stable in r²SCAN or might become so, and the hybrid hasn't tested any other charge. The valence-band top is the perfect cell's highest level, moved by r²SCAN's step from its k-point to the true top, and the gap of 2.4 eV is HSE06's by our DFT code. These values leave out spin–orbit coupling, which narrows the ground state's gap by 0.02 eV.", "As the Fermi level rises through the gap, the defect's charge goes from +1 to −1. (+1/−1) lies 0.85 eV above the valence-band top and 1.58 eV below the conduction-band bottom. It takes more than one electron at once (negative U), and there the charge 0 lies 0.14 eV higher.", "Counting from the valence-band top, the study from r²SCAN+rVV10's energies, in the same gap, has (+1/−1) at 0.70 eV.", "At a charge of −1, it has 1 Au at 2.05 Å and 2 La at 2.26 Å, where S had 1 Au at 2.49 Å, 2 La at 2.93 Å and 2 Ba at 3.28 Å (of which 2 Ba are now 3.89 to 3.94 Å away), and lies 0.7 Å off the site. At a charge of +1, it has 1 S at 1.79 Å, 1 Au at 2.10 Å and 2 La at 2.40 Å, where S had 1 Au at 2.49 Å, 2 La at 2.93 Å and 2 Ba at 3.28 Å (of which 2 Ba are now 4.71 Å away), and lies 1.6 Å off the site.", "Much of the conduction-band bottom lies on La, whose 4f levels r²SCAN+rVV10 misplaces, so the defect's levels are less sure than usual.", "HSE06 often makes so wide a gap too narrow, by a few tenths of an eV or, in the widest, by over 2 eV, so levels may lie further from one edge or both than is given, and one just inside the true gap may be missed."], "on_the_method": {"known_error": "Only two deep acceptors' levels were checked, which were 0.06 and 0.13 eV deeper than measured."}}, "run_times": {"this_property": ["Our DFT code, r²SCAN single point, 2 runs (12 atoms): 14 s (48 k-points) and 22 s (144 k-points) on 4 vCPUs (AMD EPYC).", "Our DFT code, r²SCAN single point with band energies (12 atoms, 48 k-points, bands at 52 k-points): 9 s on 16 vCPUs (AMD EPYC).", "Our DFT code, r²SCAN single point with band energies, 2 runs (12 atoms, 48 k-points, bands at 8 k-points): 10 to 19 s each on 4 vCPUs (AMD EPYC).", "Our DFT code, HSE06 single point with band energies (12 atoms, 48 k-points, bands at 2 k-points): 3.4 min on 16 vCPUs (AMD EPYC).", "Our DFT code, r²SCAN single point with band energies (12 atoms, 81 k-points, bands at 4 k-points): 12 s on 4 vCPUs (AMD EPYC).", "Our DFT code, r²SCAN DFPT Γ-point phonons, permittivity and Born charges with their ground state (12 atoms, 81 k-points, further k-points of its own for the field's response): 57 s on 16 vCPUs (AMD EPYC).", "pydefect, finite-size charge corrections, 18 runs: 2 to 4 s each on 4 vCPUs, summing to 46 s.", "Its runs, timed or not, include those on the perfect crystal, and the semilocal search for the defect's structures."]}}